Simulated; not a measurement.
{"layers_of": "CH3C", "formula": "C2H3", "series": "Only the coverage changes.", "face": "HfN(100)", "about": "Part of a network of reactions for the thermal atomic layer deposition of HfN on itself. The slab was cut from the crystal at rev-vdW-DF2's lattice (a = 4.529 Å), and is 6.9 Å thick, with its lowest 50% of atoms held and Hf and N outermost. In rev-vdW-DF2 it had the lowest surface energy of 6 endings with the film's own formula, of 6 low-index faces that aren't polar, each in its smallest cell. In rev-vdW-DF2's tests of this slab with Cl, CO and an adatom, a finer k-mesh than the energies' moved an energy of adsorption by up to 0.02 eV (1.1%), a wider cell (where the site was the same) by 0.01 eV (0.6%), and more held layers by 0.07 eV (3.0%), where the percentages are of those energies' mean size. Its low work function can bring the program's warning of density in the vacuum, but 7.5 Å more vacuum moved the energies of NH₃, NH₂ and Br by at most 0.001 eV (0.1% of their binding). Vibrations are taken on a rigid slab, so by the reduced mass the stretch of a bond to one of its N, other than H's, can be a quarter or more too low.", "method": "Plane-wave PAW DFT in our DFT code. rev-vdW-DF2 made the structures and vibrations, from starts that learned potentials proposed, and r²SCAN+rVV10, optB88-vdW and RPBE are single points on those structures. optB88-vdW is close kin to rev-vdW-DF2, so their agreement shows little. RPBE has no dispersion, so it binds large fragments too weakly, to the slab and to each other. A star marks what is adsorbed. Energies are electronic, with no zero-point energy unless they say so. PET-MAD ran with D3 dispersion. The slab is Hf40N40, with its lowest 40 atoms held, in a cell of 1.03 nm² by 22.5 Å, with a dipole correction. Its k-mesh is 2×2 shifted for structures and 3×3 for energies, which are extrapolated from a Gaussian smearing of 0.2 eV. Each energy had a search for lower electronic states. rev-vdW-DF2's also tested for a magnet, and the other methods have spin only where it found one. Each layer is the lowest that was found with every copy whole and touching the slab, and with no atom of the slab over about 1.8 Å from its site. It has to repeat with the cell, so an order that doesn't fit is missed. Copies may not come within bonding distance, of about 1.25 single bonds, except by metal, Si or B atoms, or as bare P. Nothing here tests a layer against breaking up, or against a compound of the film.", "known_errors": ["Against 9 binding energies of H, O and small molecules on Ru, Rh and Ir, derived from measurements, the mean absolute error was 0.33 eV (29% of the mean size) in rev-vdW-DF2, 0.49 (43%) in r²SCAN+rVV10, 0.33 (29%) in optB88-vdW and 0.29 (25%) in RPBE. In rev-vdW-DF2, all of them were too strong. RPBE's error is mostly that of NH₃ and two alkanes, which it binds too weakly or not at all. In rev-vdW-DF2, 7 differences between them of over 0.2 eV (0.61 on average) were 25% off, and 100% had the right sign. So rev-vdW-DF2 missed our pass mark (0.2 eV and 25%, with differences under 50% off and 85% right in sign). Trends between faces are barely tested. No measured case had a halogen, a precursor or a large ligand, or was on Mo or a compound.", "Against the 7 densest layers seen in vacuum on Ru and Rh, the mean absolute error was 0.10 of a layer (17% of the mean size) in rev-vdW-DF2, 0.14 (23%) in r²SCAN+rVV10, 0.10 (17%) in optB88-vdW and 0.08 (14%) in RPBE. Ours end where one more molecule binds by under 30 kT, partly at assumed temperatures, and Cl's and Br's were 56% and 31% too dense in rev-vdW-DF2, though slow sticking may limit the measured ones. Against 2 measured falls of binding with coverage on Ru, the mean absolute error was 0.18 eV (41% of the mean size) in rev-vdW-DF2, 0.15 (34%) in r²SCAN+rVV10, 0.18 (40%) in optB88-vdW and 0.07 (16%) in RPBE. So rev-vdW-DF2 met our pass mark (20% in the layers, and 0.2 eV and 50% in the falls). No measured case was of a large ligand, or on Mo or a compound.", "For 42 random fragments and faces, a search twice as long from another seed differed by 0.010 eV a copy on average over 216 counts (4% of their mean change with coverage), and 0.24 at worst, where no atom of the slab had moved by over 0.8 Å. Where one had, it was 0.037 eV a copy on average over 69 counts (11% of their mean change with coverage), and 0.23 at worst.", "In 54 random cases with no spin in the narrower cells, VASP's r²SCAN+rVV10 gave the changes in a copy's mean energy with coverage within 0.011 eV of this program's on average (2.4% of their mean size), and 0.05 eV at worst."], "search": "At each count the learned potential PET-MAD began 80 to 96 relaxations, of ordered and random arrangements and of changes to the lowest. Another learned potential also ranked the lowest, with short anneals. DFT relaxed up to 4 of each count, and a lower one may exist.", "reaction": "2 CH4(g) → CH3C* + 2.5 H2(g)", "how_to_read": "A further copy's energy is the mean for those added since the row before. Structures have z from the clean slab's highest atom, and leave out H. Distances between copies leave out H. Only the last listed copy vibrates, with everything else still, and it needn't be a typical one.", "clean_face_in_rev-vdW-DF2": {"sides_Å": [[10.13, 0.0], [0.0, 10.13]], "repeats_of_its_smallest_cell": 10, "work_function_eV": 2.87, "highest_atoms_Å": "Hf 6.09 7.09 -2.32; Hf 7.10 4.05 -2.32; Hf 8.11 1.01 -2.32; Hf 3.05 6.08 -2.32; Hf 4.06 3.04 -2.32; Hf 5.07 0.00 -2.32; Hf 0.01 5.06 -2.32; Hf 1.02 2.03 -2.32; Hf 2.03 9.12 -2.32; Hf 9.12 8.10 -2.32; N 7.10 9.12 -2.30; N 8.11 6.08 -2.30; N 9.13 3.04 -2.30; N 4.06 8.10 -2.30; N 5.07 5.06 -2.30; N 6.09 2.03 -2.30; N 1.02 7.09 -2.30; N 2.03 4.05 -2.30; N 3.05 1.01 -2.30; N 0.01 0.00 -2.30; Hf 7.10 9.11 -0.14; Hf 8.11 6.08 -0.14; Hf 9.12 3.04 -0.14; Hf 4.06 8.10 -0.14; Hf 5.07 5.06 -0.14; Hf 6.09 2.02 -0.14; Hf 1.02 7.09 -0.14; Hf 2.03 4.05 -0.14; Hf 3.05 1.01 -0.14; Hf 0.01 0.00 -0.14; N 6.09 7.09 0.00; N 7.10 4.05 0.00; N 8.11 1.01 0.00; N 3.05 6.08 0.00; N 4.06 3.04 0.00; N 5.07 0.00 0.00; N 0.01 5.06 0.00; N 1.02 2.02 0.00; N 2.04 9.11 0.00; N 9.13 8.10 0.00"}, "layers": [{"copies": 1, "per_nm²": 1.0, "each_further_copy_eV": {"rev-vdW-DF2": 2.75, "r²SCAN+rVV10": 2.8, "optB88-vdW": 2.72, "RPBE": 3.48, "range": "0.76 eV, 26% of their mean size (0.08 eV without RPBE)", "signs": "agree"}, "in_rev-vdW-DF2": {"copies_by_their_bonds": {"C to 2 Hf and 1 N": 1}, "bonds_to_the_slab_Å": {"C–Hf": "2.27 to 2.28", "C–N": "1.50"}, "mean_bader_charge_e": -0.59, "work_function_eV": 2.94, "largest_move_of_a_slab_atom_Å": 0.12, "the_last_copy's_wavenumbers_cm-1": "102 158 219 343 366 528 981 985 1074 1348 1385 1420 2744 2759 2978", "structure_Å": "C 7.31 3.44 1.22; C 7.01 4.30 2.44"}}, {"copies": 2, "per_nm²": 1.9, "each_further_copy_eV": {"rev-vdW-DF2": 2.69, "r²SCAN+rVV10": 2.77, "optB88-vdW": 2.67, "RPBE": 3.51, "range": "0.84 eV, 29% of their mean size (0.10 eV without RPBE)", "signs": "agree"}, "mean_of_all_copies_eV": {"rev-vdW-DF2": 2.72, "r²SCAN+rVV10": 2.78, "optB88-vdW": 2.69, "RPBE": 3.49}, "in_rev-vdW-DF2": {"copies_by_their_bonds": {"C to 2 Hf and 1 N": 2}, "bonds_to_the_slab_Å": {"C–Hf": "2.27", "C–N": "1.50"}, "to_the_nearest_other_copy_Å": "3.51", "mean_bader_charge_e": -0.57, "work_function_eV": 3.0, "largest_move_of_a_slab_atom_Å": 0.18, "the_last_copy's_wavenumbers_cm-1": "153 161 240 332 381 529 978 992 1083 1341 1391 1419 2732 2803 2972", "structure_Å": "C -0.61 4.83 1.22; C 0.26 4.99 2.45; C 9.74 8.34 1.22; C 8.88 8.18 2.45"}}, {"copies": 3, "per_nm²": 2.9, "each_further_copy_eV": {"rev-vdW-DF2": 2.68, "r²SCAN+rVV10": 2.74, "optB88-vdW": 2.64, "RPBE": 3.48, "range": "0.84 eV, 29% of their mean size (0.10 eV without RPBE)", "signs": "agree"}, "mean_of_all_copies_eV": {"rev-vdW-DF2": 2.71, "r²SCAN+rVV10": 2.77, "optB88-vdW": 2.67, "RPBE": 3.49}, "in_rev-vdW-DF2": {"copies_by_their_bonds": {"C to 2 Hf and 1 N": 3}, "bonds_to_the_slab_Å": {"C–Hf": "2.22 to 2.31", "C–N": "1.49 to 1.52"}, "to_the_nearest_other_copy_Å": "3.54 to 3.55", "mean_bader_charge_e": -0.57, "work_function_eV": 3.03, "largest_move_of_a_slab_atom_Å": 0.31, "the_last_copy's_wavenumbers_cm-1": "158 166 226 335 379 517 978 988 1080 1351 1386 1424 2679 2842 2975", "structure_Å": "C -0.53 4.72 1.26; C 0.39 4.92 2.45; C 9.76 8.26 1.20; C 8.99 8.31 2.50; C 6.19 6.49 1.25; C 5.60 7.26 2.41"}}, {"copies": 4, "per_nm²": 3.9, "each_further_copy_eV": {"rev-vdW-DF2": 2.68, "r²SCAN+rVV10": 2.62, "optB88-vdW": 2.61, "RPBE": 3.46, "range": "0.85 eV, 30% of their mean size (0.07 eV without RPBE)", "signs": "agree"}, "mean_of_all_copies_eV": {"rev-vdW-DF2": 2.7, "r²SCAN+rVV10": 2.73, "optB88-vdW": 2.66, "RPBE": 3.48}, "in_rev-vdW-DF2": {"copies_by_their_bonds": {"C to 2 Hf and 1 N": 2, "C to 3 Hf and 1 N": 2}, "bonds_to_the_slab_Å": {"C–Hf": "2.21 to 2.66", "C–N": "1.49 to 1.52"}, "to_the_nearest_other_copy_Å": "3.79 to 4.15", "mean_bader_charge_e": -0.61, "work_function_eV": 2.86, "largest_move_of_a_slab_atom_Å": 0.25, "the_last_copy_is_bonded": "C to 3 Hf and 1 N", "the_last_copy's_wavenumbers_cm-1": "135 145 169 227 394 587 985 997 1062 1345 1408 1430 2730 2864 2971", "structure_Å": "C 4.55 -0.20 1.26; C 5.53 -0.08 2.42; C 1.19 1.56 1.27; C 0.76 2.46 2.41; C 2.62 6.19 1.21; C 3.57 5.87 2.37; C 9.26 8.45 1.21; C 8.89 7.49 2.35"}}, {"copies": 5, "per_nm²": 4.9, "each_further_copy_eV": {"rev-vdW-DF2": 2.86, "r²SCAN+rVV10": 3.05, "optB88-vdW": 2.89, "RPBE": 3.91, "range": "1.05 eV, 33% of their mean size (0.19 eV without RPBE)", "signs": "agree"}, "mean_of_all_copies_eV": {"rev-vdW-DF2": 2.73, "r²SCAN+rVV10": 2.79, "optB88-vdW": 2.7, "RPBE": 3.57}, "in_rev-vdW-DF2": {"copies_by_their_bonds": {"C to 3 Hf and 1 N": 3, "C to 2 Hf and 1 N": 2}, "bonds_to_the_slab_Å": {"C–Hf": "2.15 to 2.59", "C–N": "1.48 to 1.53"}, "to_the_nearest_other_copy_Å": "3.05 to 3.83", "mean_bader_charge_e": -0.56, "work_function_eV": 2.88, "largest_move_of_a_slab_atom_Å": 0.29, "the_last_copy_is_bonded": "C to 3 Hf and 1 N", "the_last_copy's_wavenumbers_cm-1": "134 173 199 222 395 587 993 1004 1089 1345 1417 1427 2766 2855 2972", "structure_Å": "C 9.64 7.92 1.17; C 9.19 8.66 2.42; C 6.64 7.38 1.17; C 5.80 7.38 2.43; C 6.90 3.58 1.18; C 7.51 4.19 2.44; C 3.24 5.43 1.28; C 2.62 6.13 2.48; C 1.43 1.79 1.18; C 0.64 2.18 2.42"}}, {"copies": 6, "per_nm²": 5.8, "each_further_copy_eV": {"rev-vdW-DF2": 2.89, "r²SCAN+rVV10": 2.94, "optB88-vdW": 2.84, "RPBE": 3.89, "range": "1.05 eV, 33% of their mean size (0.10 eV without RPBE)", "signs": "agree"}, "mean_of_all_copies_eV": {"rev-vdW-DF2": 2.76, "r²SCAN+rVV10": 2.82, "optB88-vdW": 2.73, "RPBE": 3.62}, "in_rev-vdW-DF2": {"copies_by_their_bonds": {"C to 2 Hf and 1 N": 4, "C to 3 Hf and 1 N": 2}, "bonds_to_the_slab_Å": {"C–Hf": "2.17 to 2.78", "C–N": "1.49 to 1.53"}, "to_the_nearest_other_copy_Å": "3.05 to 3.28", "mean_bader_charge_e": -0.55, "work_function_eV": 3.08, "largest_move_of_a_slab_atom_Å": 0.27, "the_last_copy_is_bonded": "C to 3 Hf and 1 N", "the_last_copy's_wavenumbers_cm-1": "170 217 249 292 416 601 997 1025 1089 1346 1408 1448 2884 2921 2955", "structure_Å": "C 7.62 0.69 1.27; C 8.49 1.14 2.43; C 4.20 2.38 1.23; C 3.64 2.90 2.55; C 7.70 4.13 1.21; C 6.88 4.01 2.49; C 2.98 5.55 1.18; C 2.67 6.46 2.36; C 9.28 7.47 1.22; C 9.48 8.17 2.54; C 5.57 7.41 1.19; C 6.17 7.21 2.57"}}, {"copies": 7, "per_nm²": 6.8, "each_further_copy_eV": {"rev-vdW-DF2": 2.94, "r²SCAN+rVV10": 3.0, "optB88-vdW": 2.93, "RPBE": 4.04, "range": "1.11 eV, 34% of their mean size (0.07 eV without RPBE)", "signs": "agree"}, "mean_of_all_copies_eV": {"rev-vdW-DF2": 2.78, "r²SCAN+rVV10": 2.85, "optB88-vdW": 2.75, "RPBE": 3.68}, "in_rev-vdW-DF2": {"copies_by_their_bonds": {"C to 2 Hf and 1 N": 5, "C to 1 Hf; C to 3 Hf and 1 N": 1, "C to 3 Hf and 1 N": 1}, "bonds_to_the_slab_Å": {"C–Hf": "2.15 to 2.80", "C–N": "1.50 to 1.52"}, "to_the_nearest_other_copy_Å": "3.00 to 3.24", "mean_bader_charge_e": -0.54, "work_function_eV": 3.02, "largest_move_of_a_slab_atom_Å": 0.28, "the_last_copy_is_bonded": "C to 2 Hf and 1 N", "the_last_copy's_wavenumbers_cm-1": "157 252 298 338 455 537 991 1010 1095 1349 1413 1418 2812 2910 2950", "structure_Å": "C 2.63 9.34 1.23; C 1.97 8.97 2.56; C 2.77 5.75 1.19; C 3.69 6.21 2.30; C 7.75 4.13 1.21; C 7.16 4.49 2.54; C 9.51 7.72 1.20; C 8.70 7.89 2.47; C 11.13 2.60 1.25; C 10.91 1.94 2.59; C 8.19 0.42 1.18; C 7.59 1.09 2.41; C 4.68 3.14 1.22; C 3.96 2.80 2.51"}}, {"copies": 8, "per_nm²": 7.8, "each_further_copy_eV": {"rev-vdW-DF2": 3.39, "r²SCAN+rVV10": 3.51, "optB88-vdW": 3.39, "RPBE": 4.6, "range": "1.21 eV, 33% of their mean size (0.12 eV without RPBE)", "signs": "agree"}, "mean_of_all_copies_eV": {"rev-vdW-DF2": 2.86, "r²SCAN+rVV10": 2.93, "optB88-vdW": 2.83, "RPBE": 3.8}, "in_rev-vdW-DF2": {"copies_by_their_bonds": {"C to 2 Hf and 1 N": 4, "C to 3 Hf and 1 N": 3, "C to 1 Hf; C to 3 Hf and 1 N; H to 1 Hf": 1}, "bonds_to_the_slab_Å": {"C–Hf": "2.12 to 2.74", "C–N": "1.48 to 1.54", "H–Hf": "2.32"}, "to_the_nearest_other_copy_Å": "2.89 to 3.12", "mean_bader_charge_e": -0.53, "work_function_eV": 3.11, "largest_move_of_a_slab_atom_Å": 0.29, "the_last_copy_is_bonded": "C to 3 Hf and 1 N", "the_last_copy's_wavenumbers_cm-1": "177 252 282 365 433 607 995 1018 1124 1349 1421 1434 2888 2937 3005", "structure_Å": "C 7.82 0.72 1.18; C 8.84 1.18 2.22; C 4.14 2.35 1.24; C 3.81 2.98 2.58; C 2.60 9.08 1.16; C 2.13 9.63 2.49; C 2.85 5.59 1.20; C 3.01 6.32 2.52; C 6.71 4.51 1.22; C 7.01 3.80 2.52; C 9.77 8.21 1.27; C 9.06 8.22 2.61; C 5.82 7.63 1.22; C 6.17 7.02 2.56; C -0.27 4.56 1.16; C 0.09 5.07 2.54"}}, {"copies": 9, "per_nm²": 8.8, "each_further_copy_eV": {"rev-vdW-DF2": 3.5, "r²SCAN+rVV10": 3.65, "optB88-vdW": 3.58, "RPBE": 4.95, "range": "1.45 eV, 37% of their mean size (0.15 eV without RPBE)", "signs": "agree"}, "mean_of_all_copies_eV": {"rev-vdW-DF2": 2.93, "r²SCAN+rVV10": 3.01, "optB88-vdW": 2.92, "RPBE": 3.92}, "in_rev-vdW-DF2": {"copies_by_their_bonds": {"C to 3 Hf and 1 N": 7, "C to 2 Hf and 1 N": 1, "C to 1 Hf; C to 3 Hf and 1 N; H to 1 Hf": 1}, "bonds_to_the_slab_Å": {"C–Hf": "2.13 to 2.86", "C–N": "1.48 to 1.53", "H–Hf": "2.33"}, "to_the_nearest_other_copy_Å": "2.89 to 3.08", "mean_bader_charge_e": -0.5, "work_function_eV": 3.07, "largest_move_of_a_slab_atom_Å": 0.33, "the_last_copy_is_bonded": "C to 1 Hf; C to 3 Hf and 1 N; H to 1 Hf", "the_last_copy's_wavenumbers_cm-1": "190 246 256 367 418 610 979 1005 1034 1379 1386 1450 2750 2818 2953", "structure_Å": "C 7.78 1.15 1.16; C 8.37 0.30 2.29; C 6.48 7.55 1.19; C 6.11 7.06 2.58; C 0.82 1.53 1.16; C 0.89 2.21 2.52; C 4.53 0.19 1.22; C 5.22 0.01 2.56; C 3.65 6.31 1.27; C 2.91 6.05 2.55; C 1.65 8.63 1.16; C 2.01 9.16 2.54; C 6.73 4.38 1.19; C 7.36 3.88 2.49; C 3.53 3.26 1.15; C 4.20 3.04 2.49; C 0.27 4.92 1.15; C -0.38 5.81 2.22"}}, {"copies": 10, "per_nm²": 9.7, "each_further_copy_eV": {"rev-vdW-DF2": 4.35, "r²SCAN+rVV10": 4.56, "optB88-vdW": 4.41, "RPBE": 5.74, "range": "1.39 eV, 29% of their mean size (0.21 eV without RPBE)", "signs": "agree"}, "mean_of_all_copies_eV": {"rev-vdW-DF2": 3.07, "r²SCAN+rVV10": 3.16, "optB88-vdW": 3.07, "RPBE": 4.11}, "in_rev-vdW-DF2": {"copies_by_their_bonds": {"C to 3 Hf and 1 N": 7, "C to 2 Hf and 1 N": 3}, "bonds_to_the_slab_Å": {"C–Hf": "2.11 to 2.66", "C–N": "1.48 to 1.51"}, "to_the_nearest_other_copy_Å": "2.84 to 2.98", "mean_bader_charge_e": -0.46, "work_function_eV": 3.23, "largest_move_of_a_slab_atom_Å": 0.28, "the_last_copy_is_bonded": "C to 2 Hf and 1 N", "the_last_copy's_wavenumbers_cm-1": "227 288 333 418 469 576 990 999 1115 1353 1433 1464 2976 3010 3043", "structure_Å": "C 9.64 7.77 1.14; C 8.92 8.08 2.44; C 1.15 1.33 1.19; C 1.04 2.07 2.49; C 6.81 3.55 1.15; C 7.26 4.06 2.51; C 2.54 8.82 1.18; C 1.83 8.99 2.51; C 3.83 2.53 1.12; C 4.20 3.15 2.45; C 6.49 6.60 1.18; C 5.91 7.17 2.46; C 8.50 0.75 1.16; C 7.89 0.97 2.52; C 5.51 9.86 1.18; C 4.84 10.16 2.50; C -0.30 4.56 1.20; C 0.07 5.14 2.55; C 2.67 5.63 1.23; C 3.11 6.02 2.62"}}], "denser_layers": "With 11 copies PET-MAD's relaxations left no such layer: two copies came within bonding distance (32 starts). DFT didn't try that count. So the last row is where the search ended, and a real layer may saturate before or after it.", "whether_the_methods_agree_on_further_copies": {"margin_eV": 0.05, "on_each_member's_sign": {"agree": 10, "disagree": 0}, "on_each_pair's_order": {"agree": 37, "disagree": 0, "too_close_to_tell": 8}}, "doubts": ["Some of these results are doubtful; see the notes after them."], "notes_on_the_results": {"doubts": ["With 1, 2, 3, 4, 5, 6, 7, 8, 9, 10 in the cell, the vibrating copy is bonded to a light atom of the slab, which is held still. By the reduced mass that can put the bond's stretch a quarter or more too low."]}, "run_times": ["a search for a fragment's layers with the learned potential PET-MAD (140 atoms): 7,228 s on 16 vCPUs (Intel Xeon).", "anneals by molecular dynamics, and relaxations with a learned potential, and not DFT, 10 runs (85 to 130 atoms): 94 to 129 s each on one shared H100.", "relaxations with a learned potential, and not DFT, 10 runs (85 to 130 atoms): 1 to 4 s each on one shared H100.", "rev-vdW-DF2 relaxation of a slab in our DFT code, 42 runs (80 to 130 atoms): 41 to 807 s each on 16 vCPUs (AMD EPYC, Intel Xeon).", "rev-vdW-DF2 single point on a slab in our DFT code, with a search for lower electronic states, 12 runs (80 to 130 atoms): 29 to 1,780 s each on 16 vCPUs (AMD EPYC, Intel Xeon).", "r²SCAN+rVV10 single point on a slab in our DFT code, with a search for lower electronic states, 11 runs (80 to 130 atoms): 197 to 399 s each on 16 vCPUs (AMD EPYC, Intel Xeon).", "optB88-vdW single point on a slab in our DFT code, with a search for lower electronic states, 11 runs (80 to 130 atoms): 73 to 349 s each on 16 vCPUs (AMD EPYC, Intel Xeon).", "RPBE single point on a slab in our DFT code, with a search for lower electronic states, 11 runs (80 to 130 atoms): 51 to 121 s each on 16 vCPUs (AMD EPYC, Intel Xeon).", "rev-vdW-DF2 force constants of an adsorbate by finite differences in our DFT code, 10 runs (85 to 130 atoms): 486 to 1,913 s each on 16 vCPUs (AMD EPYC, Intel Xeon)."]}